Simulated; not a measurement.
{"reaction": "BMe2(NEt2) → BMe(NEt2) + Me", "what": "Loss of Me from (diethylamino)dimethylborane as a radical, in the gas", "ligands": {"Me": "methyl", "NEt2": "diethylamido"}, "about": "Each species is calculated as one uncharged molecule in vacuum, in its lowest form found, whatever its form in a real solid, liquid or vapour. Molecules are chosen to fill series, and some have never been made.", "series": ["Loss of Me from MMe2(NEt2) as a radical, in the gas", "Loss of X from B(NEt2)X2 as a radical, in the gas", "Loss of Me from BMe2Z as a radical, in the gas"], "method": {"program": "The DFT code, in Gaussian basis sets, with all electrons and scalar relativity (X2C).", "structures": "Shapes, conformers and spins were searched with the learned potential OrbMol-v2. The lowest few of each spin were then relaxed in PBE0-D3(BJ), which also gave the harmonic vibrations. That used x2c-TZVPPall on C and H, and the energies' basis on other atoms.", "energies": "Single points on those structures, each with a search for lower electronic states, in x2c-TZVPPall (quadruple zeta from K on) with added diffuse functions, and with no counterpoise correction. Open shells are unrestricted, and so is a singlet where that lowers it. Each species has the spin that is lowest in ωB97M-V, which is the main method. ωB97M(2) is a double hybrid.", "CCSD(T)": "On restricted Hartree–Fock orbitals, in x2c-TZVPPall, plus MP2's change on going to x2c-QZVPPall with added diffuse functions. Hf to Hg instead have cc-pwCVTZ-PP and cc-pwCVQZ-PP, with core potentials. The valence is correlated, with any shells just under it, and the rest is frozen. It isn't extrapolated to a complete basis.", "thermal_terms": "An ideal gas at 1 bar, of rigid rotors with PBE0-D3(BJ)'s unscaled harmonic vibrations. The entropy of modes under about 100 cm⁻¹ is damped by Grimme's formula. Only one conformer counts, so entropies and free energies of floppy molecules are rough. All the methods share these terms, and the spin–orbit shift.", "charges_and_bond_orders": "Intrinsic charges and spin populations come from the DFT code's own form of intrinsic atomic orbitals, and bond orders are Wiberg–Mayer indices in similar orbitals.", "spin_orbit_coupling": "Only degenerate radicals' first-order lowering is counted, from their PBE0 orbitals, or for a free atom from the DFT code's built-in PBE atom."}, "check_against_measurements": "This reaction counts as unchecked, as the check had too few cases like it. On 36 measured main-group bond enthalpies (nearly all to H, halogens or alkyls, and none of them to Ga or In), ωB97M-V is off by a mean of 10 kJ/mol (3.1%), and passes the marks that were set beforehand.", "check_of_the_search": "Of 139 random reactions that were searched again, with 2.5 times the effort and other random starts, 0 of 263 species and 2 of 32 saddles came out over 4 kJ/mol lower. The largest fall in a barrier was 41 kJ/mol (13%). The reaction enthalpies moved by a mean of 0.1 kJ/mol (0.04%). That leaves out 1 whose repeat hadn't ended.", "products_less_reactants": {"enthalpy_at_298_K_kJ_per_mol": {"ωB97M-V": 437.0, "PBE0-D3(BJ)": 414.5, "r²SCAN-D4": 393.1, "ωB97M(2)": 433.1, "CCSD(T)": 424.6}, "agreement": "The 5 values agree on its sign. They span 44 kJ/mol, or 10% of ωB97M-V's.", "its_parts_kJ_per_mol": {"ωB97M-V electronic energy": 455.2, "spin–orbit shift": 0.0, "PBE0-D3(BJ) zero-point energy": -23.9, "heating to 298 K": 5.8}, "PBE0-D3(BJ)_entropy_at_298_K_J_per_mol_K": 170, "ωB97M-V_Gibbs_energy_at_1_bar_kJ_per_mol": {"298 K": 386, "500 K": 351, "700 K": 316}, "D3(BJ)_dispersion's_part_of_PBE0's_value_kJ_per_mol": 8.6}, "the_broken_bond_in_PBE0-D3(BJ)": {"ligand": "Me", "distances_Å": {"B–C": 1.583}, "bond_order": 1.0, "relaxed_force_constant_N_per_m": 347, "ligand's_intrinsic_charge_e": -0.16, "ligand's_Bader_charge_e": -0.67, "electronic_energy_to_part_the_unrelaxed_fragments_kJ_per_mol": 481, "their_relaxation_afterwards_kJ_per_mol": {"the rest": -8, "the ligand": -41}}, "ceilings_on_the_rate": {"method": "A rough ceiling, as no path was searched: the equilibrium constant, times the rate at which the two products would rejoin if every collision of hard spheres 5 Å across did so, and at most kT/h. A barrier to rejoining, a change of spin or the need to line up makes the real rate lower, perhaps by powers of ten. It's the forward rate alone, in the high-pressure limit, so a small molecule at a reactor's pressure can be far slower, and a surface far faster. The rates aren't checked against measurements, and an error of 10 kJ/mol changes one 8-fold at 300 °C. The methods share their entropies, whose error can be tenfold too, and isn't in the spread.", "200 °C": {"log10_of_the_rate_per_s": {"ωB97M-V": -29.2, "PBE0-D3(BJ)": -26.8, "r²SCAN-D4": -24.4, "ωB97M(2)": -28.8, "CCSD(T)": -27.9}, "spread_across_methods_in_powers_of_ten": 4.9, "in_ωB97M-V": {"set_by": "the products' parting", "ΔH_kJ_per_mol": 438, "log10_of_the_prefactor_of_exp(−ΔH/RT)_per_s": 19.1}}, "300 °C": {"log10_of_the_rate_per_s": {"ωB97M-V": -20.8, "PBE0-D3(BJ)": -18.8, "r²SCAN-D4": -16.8, "ωB97M(2)": -20.5, "CCSD(T)": -19.7}, "spread_across_methods_in_powers_of_ten": 4.0, "in_ωB97M-V": {"set_by": "the products' parting", "ΔH_kJ_per_mol": 438, "log10_of_the_prefactor_of_exp(−ΔH/RT)_per_s": 19.1}}, "400 °C": {"log10_of_the_rate_per_s": {"ωB97M-V": -14.9, "PBE0-D3(BJ)": -13.2, "r²SCAN-D4": -11.5, "ωB97M(2)": -14.6, "CCSD(T)": -14.0}, "spread_across_methods_in_powers_of_ten": 3.4, "in_ωB97M-V": {"set_by": "the products' parting", "ΔH_kJ_per_mol": 437, "log10_of_the_prefactor_of_exp(−ΔH/RT)_per_s": 19.0}}}, "species": [{"species": "BMe2(NEt2)", "name": "(diethylamino)dimethylborane", "formula": "C6H16BN", "spin": "singlet", "starts_relaxed": {"by the learned potential": 32, "by DFT, until clearly higher": 2}, "in_PBE0-D3(BJ)": {"bonds_to_the_centre": [{"ligand": "Me", "count": 2, "distances_Å": {"B–C": 1.583}, "bond_order": 1.0, "relaxed_force_constant_N_per_m": 347, "ligand's_intrinsic_charge_e": -0.16}, {"ligand": "NEt2", "count": 1, "distances_Å": {"B–N": 1.403}, "bond_order": 1.35, "relaxed_force_constant_N_per_m": 617, "ligand's_intrinsic_charge_e": 0.0}], "angles_degrees": {"C–B–C": [118], "C–B–N": [121]}, "centre's_charge_e": {"intrinsic": 0.31, "Bader": 2.05}, "dipole_moment_D": 1.31, "highest_filled_level_eV": -6.83, "orbital_gap_eV": 6.63, "zero_point_energy_kJ_per_mol": 573.0, "entropy_at_298_K_J_per_mol_K": 427, "strongest_harmonic_infrared_bands_[cm⁻¹,km/mol]": [[1342, 96], [1533, 157], [3048, 75], [3126, 130], [3132, 70]], "atoms_Å": "B 0.000 0.000 0.000; C -0.399 0.858 1.269; H -1.142 0.310 1.861; H 0.461 1.001 1.929; H -0.824 1.840 1.057; C 1.173 -1.051 0.152; H 1.146 -1.894 -0.540; H 1.203 -1.454 1.168; H 2.136 -0.546 0.005; C -1.178 -1.826 -2.609; C -0.333 -0.577 -2.425; N -0.670 0.166 -1.222; C -1.771 1.097 -1.406; C -1.327 2.443 -1.953; H -1.015 -2.520 -1.783; H -2.242 -1.584 -2.637; H -0.925 -2.334 -3.541; H 0.723 -0.844 -2.395; H -0.455 0.082 -3.291; H -2.504 0.646 -2.084; H -2.285 1.235 -0.455; H -0.805 2.331 -2.905; H -0.645 2.931 -1.254; H -2.183 3.100 -2.115"}}, {"species": "BMe(NEt2)", "name": "(diethylamido)(methyl)boron", "formula": "C5H13BN", "spin": "doublet", "⟨S²⟩_in_ωB97M-V": 0.753, "starts_relaxed": {"by the learned potential": 40, "by DFT, until clearly higher": 3}, "in_PBE0-D3(BJ)": {"bonds_to_the_centre": [{"ligand": "Me", "count": 1, "distances_Å": {"B–C": 1.559}, "bond_order": 1.06, "relaxed_force_constant_N_per_m": 370, "ligand's_intrinsic_charge_e": -0.15}, {"ligand": "NEt2", "count": 1, "distances_Å": {"B–N": 1.38}, "bond_order": 1.42, "relaxed_force_constant_N_per_m": 670, "ligand's_intrinsic_charge_e": 0.01}], "angles_degrees": {"C–B–N": [130]}, "centre's_charge_e": {"intrinsic": 0.13, "Bader": 1.44}, "centre's_intrinsic_spin_population": 0.95, "dipole_moment_D": 1.94, "highest_filled_level_eV": -4.77, "orbital_gap_eV": 4.19, "zero_point_energy_kJ_per_mol": 470.9, "entropy_at_298_K_J_per_mol_K": 403, "strongest_harmonic_infrared_bands_[cm⁻¹,km/mol]": [[1214, 45], [1325, 49], [1540, 144], [3052, 73], [3127, 79]], "atoms_Å": "B 0.000 0.000 0.000; C -1.134 0.858 -0.639; H -1.980 1.068 0.027; H -1.526 0.367 -1.534; H -0.732 1.817 -0.977; C -0.520 0.914 3.217; C -0.867 -0.270 2.333; N 0.120 -0.499 1.281; C 1.273 -1.289 1.691; C 0.989 -2.780 1.729; H -1.261 1.035 4.010; H -0.492 1.833 2.630; H 0.456 0.787 3.689; H -0.958 -1.177 2.938; H -1.841 -0.112 1.868; H 1.613 -0.945 2.674; H 2.078 -1.085 0.985; H 0.711 -3.135 0.735; H 0.174 -3.022 2.414; H 1.873 -3.330 2.057"}}, {"species": "Me", "name": "methyl radical", "formula": "CH3", "smiles": "[CH3]", "spin": "doublet", "⟨S²⟩_in_ωB97M-V": 0.753}], "run_times": ["search over shapes, conformers and spins, with the learned potential OrbMol-v2, 3 runs (4 to 24 atoms): 14 to 123 s each on 4 vCPUs (AMD EPYC).", "PBE0-D3(BJ) relaxations and vibrations, in the DFT code, 2 runs (20 to 24 atoms): 97 to 197 s each on 8 vCPUs (AMD EPYC).", "single points in four functionals, with PBE0's charges and bond orders, in the DFT code, 2 runs (20 to 24 atoms): 92 to 122 s each on 8 vCPUs (AMD EPYC, Intel Xeon).", "PBE0-D3(BJ) relaxations and vibrations, in the DFT code (4 atoms): 14 s on 4 vCPUs (Intel Xeon).", "single points in four functionals, with PBE0's charges and bond orders, in the DFT code (4 atoms): 15 s on 4 vCPUs (AMD EPYC).", "CCSD(T) in a triple-zeta basis, and MP2 in a quadruple-zeta one, in the DFT code, 2 runs (20 to 24 atoms): 284 to 621 s each on 32 vCPUs (AMD EPYC).", "CCSD(T) in a triple-zeta basis, and MP2 in a quadruple-zeta one, in the DFT code, in which at least one calculation stopped for want of memory (20 atoms): 98 s on 16 vCPUs (AMD EPYC).", "CCSD(T) in a triple-zeta basis, and MP2 in a quadruple-zeta one, in the DFT code (4 atoms): 4 s on 4 vCPUs (AMD EPYC).", "PBE0-D3(BJ) single points of the two unrelaxed fragments, in the DFT code (20 atoms): 6 s on 8 vCPUs (AMD EPYC)."]}